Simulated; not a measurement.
{"formula": "MgAg4", "space_group": "C2/m", "property": "plasma frequency and Fermi velocity", "method": {"name": "r²SCAN", "program": "The DFT code and BoltzTraP2 26.3.1", "known_error": "In our tests on 28 metals, its plasma frequencies missed the measured ones by 13% in the median and were mostly too high, most of all in the magnets Fe and FeSn, at 1.7 and 2.6 times the measured."}, "notes": ["BoltzTraP2 interpolated the bands from 1667 irreducible k-points. The sums over the Fermi surface are at 300 K, without spin–orbit coupling. The plasma frequency is Drude's, unscreened. All electrons are taken to have one mean free path λ, which isn't calculated. Correlations that make electrons heavier are left out.", "The remaining notes are on the crystal's structure and ground state.", "Another structure of this formula, one from Alexandria in space group I4/m, lies 27 meV per atom below the crystal."], "structure": {"cell": {"a": 9.645, "b": 3.009, "c": 7.074, "beta": 121.38}, "sites": [["Mg", "2a", 0, 0, 0], ["Ag", "4i", 0.1994, 0, 0.8004], ["Ag", "4i", 0.3993, 0, 0.6002]], "relaxed_in": "r²SCAN", "starting_structure": "a calculated one from the Alexandria database"}, "values": {"plasma_frequency_eV": 8.17, "rms_fermi_velocity_1e5_m_per_s": 12.8, "resistivity_times_mean_free_path_1e-16_ohm_m2": 9.71, "lowest_plasma_frequency_eV": 7.87, "highest_plasma_frequency_eV": 8.64, "resistivity_times_mean_free_path_along_best_axis_1e-16_ohm_m2": 8.81, "resistivity_times_mean_free_path_along_worst_axis_1e-16_ohm_m2": 10.6}, "ground_state": {"method": "r²SCAN", "program": "dft", "energy_above_hull_meV_per_atom": 28, "magnetic_order": "none"}, "notes_on_the_results": {"notes": ["The plasma frequency is 8.64 eV at 10° from a, 7.99 along b and 7.87 at 10° from the normal to the ab plane, with a root mean square of 8.17. On their own k-mesh, these sums have 0.27 states per eV and atom at the Fermi level.", "The resistivity times λ is 8.81 × 10⁻¹⁶ Ω m² at 8° from a, 9.87 along b and 10.6 at 8° from the normal to the ab plane, with a harmonic mean of 9.71."]}, "run_times": {"this_property": ["r²SCAN single point with band energies, 3 runs (5 atoms, 525 k-points): from 22 s (bands at 242 k-points) to 34 s (bands at 320 k-points) on 4 vCPUs (Intel Xeon), summing to 86 s.", "r²SCAN single point with band energies, 3 runs (5 atoms, 525 k-points): from 7 s (bands at 833 k-points) to 12 s (bands at 834 k-points) on 16 vCPUs, summing to 27 s.", "BoltzTraP2, band interpolation and Boltzmann transport, 3 runs (5 atoms, 4 bands): from 8 s (242 irreducible k-points) to 16 s (1,667 irreducible k-points) on 4 vCPUs (Intel Xeon), summing to 33 s.", "Together these used 15 vCPU-minutes."]}}